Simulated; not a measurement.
{"formula": "Rb5PTe", "space_group": "P4/mmm", "property": "refractive index and optical absorption", "method": {"name": "r²SCAN+rVV10 by independent particles, moved to HSE06's gap, without excitons, local fields, phonons or spin–orbit coupling", "program": "dft", "known_error": "In our tests on 54 crystals with direct gaps over 1.2 eV, it missed the refractive index measured below the gap by 3% on average, while Abbe numbers were about a quarter too high, and absorption near the edge was often only half the measured."}, "notes": ["If p, d or f levels of Te form a band edge, spin–orbit coupling mixes them, which can shrink the spread between polarisations."], "caution": "Some of these results are doubtful; see the notes after them.", "structure": {"cell": {"a": 5.719, "c": 8.826}, "sites": [["Rb", "1a", 0, 0, 0], ["Rb", "4i", 0, 0.5, 0.295], ["P", "1b", 0, 0, 0.5], ["Te", "1c", 0.5, 0.5, 0]], "relaxed_in": "r²SCAN+rVV10", "starting_structure": "a guess, made by putting other elements into another crystal's structure, and relaxing or resizing it with learned potentials"}, "values": {"refractive_index_at_long_wavelengths": 2.27, "electronic_permittivity": 5.15, "refractive_index_at_589_nm": 2.55, "refractive_index_at_589_nm_by_polarisation": {"across c": 2.51, "along c": 2.64}, "birefringence_at_long_wavelengths": 0.014, "birefringence_at_589_nm": 0.13, "abbe_number": null, "onset_of_direct_absorption_at_1_per_μm_eV": 1.01, "onset_above_band_gap_eV": 0.3, "onset_of_direct_absorption_at_10_per_μm_eV": 2.3, "direct_absorption_at_589_nm_per_μm": 7.2, "efficiency_of_an_ideal_solar_cell_0.5_μm_thick_by_direct_absorption_percent": 18.1}, "ground_state": {"method": "r²SCAN+rVV10", "program": "dft", "energy_above_hull_meV_per_atom": 0, "magnetic_order": "none"}, "notes_on_the_results": {"notes": ["Every transition is moved up by 0.30 eV, which makes the least direct gap 0.96 eV, as in HSE06. The band gap in HSE06 is 0.71 eV, and without phonons nothing is absorbed between the two.", "The transition across r²SCAN+rVV10's least direct gap, at Γ, is allowed: its Kane energy 2|p|²/m is 1.03 eV, as a mean over polarisations (1.5 across c and 0.00 along c). That is summed over the 2 transitions within about 0.03 eV of the lowest.", "Some polarisation reaches 1 per μm at 0.98 eV, and at 1.65 eV all of them do, a spread of 0.67 eV. By axis, it is first reached at 0.98 eV across c and 1.65 eV along c.", "Up to 8 eV, the mean ε₂, smoothed by 0.1 eV, has peaks of 5.1 at 2.7 eV, 5.2 at 4.4 eV and 4.5 at 5.4 eV.", "Light of 589 nm lies above the direct gap, so the index there is the real part of a complex one, which we haven't tested and which can change fast with the wavelength. The mean index rises by 0.3019 from 656 to 486 nm, for an Abbe number of 5.2, which doesn't count, since the crystal absorbs at or near those wavelengths.", "Sunlight (AM1.5G) offers 60.1 mA/cm² above the band gap of 0.71 eV, of which a film 500 nm thick on a mirror, with no reflection at its front, absorbs 46.0 by direct transitions. With only the radiative loss of a perfect absorber with that gap, a film's efficiency would be 18.1%.", "The onsets share the error of HSE06's gap. In our tests on 27 semiconductors to which it gave under 1 eV, HSE06 missed the measured gap by 0.2 eV on average.", "The remaining notes are on the crystal's structure and ground state.", "In r²SCAN+rVV10, a gap as narrow as this crystal's is often half the real one, or less."]}, "run_times": {"this_property": ["HSE06 single point with band energies (7 atoms, 75 k-points, bands at 6 k-points): 14 s on 16 vCPUs (Intel Xeon).", "r²SCAN+rVV10 single point with independent-particle optics (7 atoms, 108 k-points, 82 bands, k·p interpolation between the k-points): 39 s on 4 vCPUs (Intel Xeon).", "r²SCAN+rVV10 single point with independent-particle optics (7 atoms, 108 k-points, 1 k-point for the optics, 14 empty bands): 22 s on 4 vCPUs (Intel Xeon).", "Together these used 7.8 vCPU-minutes."]}}